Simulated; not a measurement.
{"formula": "Mg2Pd5ZnSi2", "space_group": "P4/mbm", "property": "relaxed structure and formation energy", "method": {"name": "r²SCAN", "program": "dft", "known_error": "On alloys and other crystals with few anions or none in our tests, it missed measured formation enthalpies by 0.05 eV per atom and volumes by 1.5% on average. Its competing phases and elements may have used any of our builds. Put on one zero, their energies agreed within 0.13 meV per atom in nine of ten, but about one magnetic run in fifty ended in another state."}, "notes": ["A learned potential took the relaxation's first steps, and DFT finished it. No distortion of lower symmetry was looked for, except any that an order of spins or orbitals brings, so the crystal may be unstable against one.", "The hull is built from a list of measured and predicted phases of these elements, in the same method. Most of those were relaxed by a learned potential and then loosely by DFT, which in a few left the potential's cell as it was.", "In our tests the cohesive energies of 22 transition metals missed by 0.4 eV per atom on average, and a compound carries its elements' errors in proportion.", "The states at the Fermi level are averaged over about 0.1 eV.", "A label such as Pd1 counts that element's sites, in the structure's order.", "Our list of phases has no other structure of this formula, so none was compared."], "values": {"formation_energy_eV_per_atom": -0.598, "energy_above_hull_meV_per_atom": 70, "cohesive_energy_eV_per_atom": 4.07, "band_gap_eV": 0.0, "states_at_fermi_level_per_eV_per_atom": 0.4, "unenhanced_sommerfeld_coefficient_mJ_per_K2_per_mol_of_atoms": 0.95, "density_g_per_cm3": 7.55, "volume_Å3_per_atom": 15.44, "magnetic_order": "none", "dimensions_of_bonding": 3, "is_polar": false, "nearest_neighbours_Å": {"Pd–Si": 2.39, "Pd–Zn": 2.66, "Mg–Si": 2.7}, "neighbours": {"Mg": "3 Si (1 at 2.70 and 2 at 2.91 Å), 10 Pd (2 at 2.85, 4 at 2.99 and 4 at 3.13 Å) and 2 Mg at 3.36 Å", "Pd1": "4 Si at 2.44 Å, 4 Mg at 2.85 Å and 4 Pd at 2.94 Å", "Pd2": "2 Si at 2.39 Å (90° apart), 2 Zn at 2.66 Å, 4 Pd (2 at 2.92, 1 at 2.94 and 1 at 3.04 Å) and 4 Mg (2 at 2.99 and 2 at 3.13 Å)", "Zn": "8 Pd at 2.66 Å [cube]", "Si": "6 Pd (4 at 2.39 and 2 at 2.44 Å) and 3 Mg (1 at 2.70 and 2 at 2.91 Å)"}, "shortest_distances_of_other_pairs_Å": {"Zn–Zn": 3.36, "Si–Si": 3.36, "Mg–Zn": 3.56, "Zn–Si": 3.75}, "lowest_mixture_of_other_formulas": [{"formula": "MgPd2Si", "space_group": "Cmcm", "share_of_atoms": 0.8, "formation_energy_eV_per_atom": -0.687, "structure_is_from": "OQMD"}, {"formula": "PdZn", "space_group": "P4/mmm", "share_of_atoms": 0.2, "formation_energy_eV_per_atom": -0.596, "structure_is_from": "the Materials Project"}], "energy_above_that_mixture_meV_per_atom": 70}, "structure": {"cell": {"a": 9.583, "c": 3.363}, "sites": [["Mg", "4g", 0.1701, 0.6701, 0], ["Pd", "2c", 0, 0.5, 0.5], ["Pd", "8j", 0.0736, 0.2023, 0.5], ["Zn", "2a", 0, 0, 0], ["Si", "4g", 0.3693, 0.8693, 0]], "relaxed_in": "r²SCAN", "before_relaxation": {"source": "a calculated one from the Alexandria database", "space_group": "P4/mbm", "cell": {"a": 9.636, "c": 3.408}, "sites": [["Mg", "4g", 0.1706, 0.6706, 0], ["Pd", "2c", 0, 0.5, 0.5], ["Pd", "8j", 0.0743, 0.2025, 0.5], ["Zn", "2a", 0, 0, 0], ["Si", "4g", 0.3706, 0.8706, 0]]}}, "notes_on_the_results": {"notes": ["The formation energy is relative to hcp Mg, fcc Pd (ferromagnetic in r²SCAN, unlike the real metal; the moments lower that metal by about 10 meV per Pd atom), hcp Zn and diamond Si.", "No lower state came from starting with parallel spins."]}, "run_times": {"relaxation_and_ground_state": ["The learned potential PET-MAD, first guess at the structure, which DFT may not use (20 atoms): 18 s on 4 vCPUs (AMD EPYC).", "r²SCAN single point, 4 runs (20 atoms): from 42 s (32 k-points, spin-polarised) to 81 s (108 k-points, spin-polarised, light settings) on 4 vCPUs (Intel Xeon), summing to 3.6 min.", "r²SCAN single point (20 atoms, 288 k-points): 18 s on 16 vCPUs (Intel Xeon).", "r²SCAN relaxation, 2 runs (20 atoms): 25 s (112 k-points, 7 steps) and 26 s (288 k-points, 5 steps) on 16 vCPUs (Intel Xeon).", "r²SCAN single point with band energies (20 atoms, 144 k-points, bands at 102 k-points): 24 s on 16 vCPUs (Intel Xeon).", "Together these used 41 vCPU-minutes."]}}